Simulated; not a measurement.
{"formula": "B6P", "space_group": "R-3m", "property": "point defect", "of": {"defect": "N on P's site"}, "method": {"name": "r²SCAN supercell at one k-point, searched from several starting structures in PBEsol, corrected for its size, and set against HSE06's band edges", "program": "VASP 6.6.1, with our DFT code for the band edges and the permittivity, and pydefect 0.10.1 for the correction"}, "notes": ["Charges from +2 to −2 were calculated, in a supercell of 112 atoms whose images lie 10.5 Å apart. There, at one mean-value k-point, away from Γ, VASP relaxed 16 defect structures with PBEsol, and then, with r²SCAN, the best at each charge that the defect held. A relaxation stops, often at its first step in the second functional, once it is predicted to gain under 4 meV more in the first or 8 meV in the second, and that gain is counted. One that runs out of steps may have up to 50 meV left. The size correction (after Kumagai and Oba) uses a static permittivity of 7.5 to 7.7 by axis.", "N₂ is taken as no richer than at 1000 K and 1 bar, and all else is at 0 K.", "The remaining notes are on the crystal's structure and ground state.", "The gap in r²SCAN is typically 20 to 30% too narrow, by our tests."], "caution": "Some of these results are doubtful; see the notes after them.", "values": {"host_band_gap_eV": 3.22, "stable_charges": [0, -1, -2], "transition_levels": [{"charges": "0/-1", "above_valence_band_eV": 2.15, "below_conduction_band_eV": 1.06}, {"charges": "-1/-2", "above_valence_band_eV": 3.15, "below_conduction_band_eV": 0.07}], "formation_energy_with_fermi_level_at_valence_band_top_eV": {"0": 1.93, "-1": 4.08, "-2": 7.23}, "formation_energy_with_fermi_level_in_mid_gap_eV": 1.93, "growth_for_these_energies": {"favours_the_defect": "most", "chemical_potentials_from_elements_at_0_K_eV": {"N": -2.76, "P": -2.28}, "in_equilibrium_with": ["elemental B", "solid BN from the Materials Project"]}, "unpaired_electrons": {"0": 0, "-1": 1, "-2": 0}, "capture_of_a_carrier": {"charge_before": -1, "captures": "hole", "zero_phonon_line_eV": 2.15, "relaxation_energy_eV": 0.59, "mean_phonon_energy_meV": 42, "huang_rhys_factor": 14.2, "classical_barrier_to_nonradiative_capture_eV": 1.02, "emission_peak_if_radiative_eV": 1.56, "emission_width_at_300_K_eV": 0.45}}, "structure": {"cell": {"a": 5.98, "c": 11.829}, "sites": [["B", "18h", 0.1046, 0.8954, 0.3826], ["B", "18h", 0.1555, 0.8445, 0.5284], ["P", "6c", 0, 0, 0.0949]], "relaxed_in": "r²SCAN", "starting_structure": "a calculated one from the Materials Project"}, "ground_state": {"method": "r²SCAN", "program": "our DFT code", "energy_above_hull_meV_per_atom": 0, "magnetic_order": "none"}, "notes_on_the_results": {"notes": ["Aligned by the mean electrostatic potential, HSE06's valence-band top lies 0.36 eV below r²SCAN's, and its conduction-band bottom 0.17 eV above r²SCAN's, whose gap is 2.68 eV with the supercell's settings. Unless it is said below, a deep level stays put while those edges move, so its depth changes by that edge's shift.", "At a charge of 0, it has 3 B at 1.72 Å and 1 P at 2.05 Å, where P had 3 B at 1.91 Å and 1 P at 2.24 Å. At a charge of −1, with one unpaired electron and 72% of the atoms' spin on one P and one N, it has 3 B at 1.59 Å, where P had 3 B at 1.91 Å and 1 P at 2.24 Å (of which 1 P is now 2.76 Å away), and lies 0.4 Å off the site. At a charge of −2, it has 3 B at 1.55 Å, where P had 3 B at 1.91 Å and 1 P at 2.24 Å (of which 1 P is now 2.93 Å away), and lies 0.6 Å off the site.", "At a charge of −1 the defect can capture a hole from the valence-band top, which frees 2.15 eV. The atoms then move, by 2.5 amu^½ Å in mass-weighted distance, and give 0.59 eV to phonons, so the emission peaks at 1.56 eV. By the forces that set off that motion, the phonons' mean energy is 42 meV, and so the Huang–Rhys factor is 14. That makes the band 0.37 eV wide at half its height in the cold, and 0.45 eV at 300 K. The two states' parabolas cross 1.0 eV up, which is the classical barrier to capture without light. Any error in HSE06's gap passes into these energies. Stiff modes rule the phonons' mean energy, so the Huang–Rhys factor is a lower bound. In our tests in GaN, this method's emission peaks were 0.15 to 0.9 eV too low.", "That near the conduction-band bottom, and at so high a charge, (−1/−2) may not lie in the gap at all, given the error of the correction for the cell's size.", "The level (−1/−2) lies inside r²SCAN's own conduction band, and would leave the gap if it moved with that edge to HSE06's. An electron that might trap itself beside it wasn't sought. Only the nearest neighbours are listed, so longer bonds may be left out. HSE06 often makes so wide a gap too narrow, by a few tenths of an eV or, in the widest, by over 2 eV, so levels may lie further from one edge or both than is given, and one just inside the true gap may be missed. The edges' error also passes into the formation energies of charged states, and of those with a shallow or localised carrier."], "on_the_method": {"known_error": "This sort of defect wasn't checked systematically, but donors' levels deeper than 0.1 eV were 0.4 eV from measured ones on average, and anion vacancies' 0.6 eV; formation energies were 0.5 eV off for Schottky and Frenkel pairs, nearly all in halides, and a like calculation of neutral oxygen vacancies was 0.8 eV off."}}, "run_times": {"this_property": ["Our DFT code, r²SCAN single point (14 atoms, 80 k-points): 5 s on 4 vCPUs (Intel Xeon 6975P-C).", "Our DFT code, HSE06 single point with band energies (14 atoms, 80 k-points, bands at 4 k-points): 27 s on 16 vCPUs (AMD EPYC).", "Our DFT code, r²SCAN single point with band energies (14 atoms, 175 k-points, bands at 4 k-points): 13 s on 4 vCPUs (AMD EPYC 7571).", "Our DFT code, r²SCAN DFPT Γ-point phonons, permittivity and Born charges with their ground state (14 atoms, 5×5×5 k-mesh, further k-points of its own for the field's response): 17 s on 16 vCPUs (AMD EPYC).", "pydefect, finite-size charge corrections, 16 runs: 2 to 3 s each on 4 vCPUs (AMD EPYC), summing to 44 s.", "Its runs, timed or not, include those on the perfect crystal, and any on an element, but not those behind its hull of competing phases."]}}